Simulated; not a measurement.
{"formula": "SrCuTeF", "space_group": "P4/nmm", "property": "lattice thermal conductivity", "of": {"temperature_K": 300}, "method": {"name": "harmonic phonons by finite displacements in r²SCAN", "program": "Our DFT code for the forces and phonopy 4.13 for the interpolation, with our own scripts for the force constants and sums", "known_error": "In our tests of r²SCAN, 11 of 136 crystals with a measured structure had an imaginary mode, and in 7 crystals whose lowest mode was at 20i to 73i cm⁻¹, VASP's lay within 9 cm⁻¹ of it."}, "notes": ["The values leave out spin–orbit coupling.", "The remaining notes are on the crystal's structure and ground state.", "r²SCAN puts Cu's and Ag's filled d levels too high, so such a compound's gap is typically 0.6 to 1.1 eV too narrow, and can close.", "With spin–orbit coupling a gap in r²SCAN is usually too narrow, so it needn't be nearer the real one than the gap without."], "caution": "Some of these results are doubtful; see the notes after them.", "values": {"conductivity_W_per_m_K": null}, "structure": {"origin_choice": 2, "cell": {"a": 4.24, "c": 9.206}, "sites": [["Sr", "2c", 0.25, 0.25, 0.3542], ["Cu", "2a", 0.75, 0.25, 0], ["Te", "2c", 0.25, 0.25, 0.8262], ["F", "2b", 0.75, 0.25, 0.5]], "relaxed_in": "r²SCAN", "starting_structure": "a calculated one from the Materials Project"}, "ground_state": {"method": "r²SCAN", "program": "our DFT code", "energy_above_hull_meV_per_atom": 11, "magnetic_order": "none"}, "notes_on_the_results": {"notes": ["No conductivity was calculated, since the Boltzmann equation needs every phonon to be real.", "There are imaginary modes at 2 of the 8 wavevectors that were calculated. The lowest calculated mode is 30i cm⁻¹ at Z. It has 45% of its kinetic energy on Cu, 36% on Te and 16% on Sr, and moves the atoms mostly perpendicular to c. Cu moves furthest. So the crystal would distort at 0 K, unless zero-point motion prevents it. Heat can make such a structure stable, which harmonic phonons can't show."]}, "run_times": {"this_property": ["Our DFT code, r²SCAN single point, 9 runs (8 atoms, 128 k-points): 12 to 27 s each on 4 vCPUs (AMD EPYC), summing to 3.2 min.", "Our DFT code, r²SCAN single point, 24 runs: from 13 s (16 atoms, 64 k-points) to 47 s (32 atoms, 32 k-points) on 16 vCPUs (AMD EPYC), summing to 9.8 min.", "Our DFT code, r²SCAN DFPT permittivity and Born charges with their ground state (8 atoms, 100 k-points, further k-points of its own for the field's response): 52 s on 4 vCPUs (AMD EPYC).", "phonopy, phonon spectrum and thermal properties from given force constants (8 atoms): 2 s on 4 vCPUs (AMD EPYC).", "phonopy, phonon density of states from given force constants (8 atoms): 1 s on 4 vCPUs (AMD EPYC).", "Together these used 2.9 vCPU-hours."]}}